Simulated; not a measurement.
{"formula": "Hf2CuAs3", "space_group": "P-4m2", "property": "band gap", "method": {"name": "HSE06, without phonons or spin–orbit coupling", "program": "dft", "known_error": "In our tests HSE06 closed several narrow gaps, of up to 0.3 eV, and an optical one of 0.75 eV. A zero can also be false where the real crystal has a lower symmetry."}, "values": {"band_gap_eV": 0.0}, "structure": {"cell": {"a": 3.676, "c": 8.005}, "sites": [["Hf", "2g", 0, 0.5, 0.2735], ["Cu", "1a", 0, 0, 0], ["As", "1b", 0.5, 0.5, 0], ["As", "2g", 0, 0.5, 0.6299]], "relaxed_in": "r²SCAN", "starting_structure": "a calculated one from the Alexandria database"}, "ground_state": {"method": "r²SCAN", "program": "dft", "energy_above_hull_meV_per_atom": 77, "band_gap_eV": 0.0, "band_gap_with_spin_orbit_eV": 0.0, "magnetic_order": "none"}, "run_times": {"this_property": ["HSE06 single point with band energies (6 atoms, 128 k-points, bands at 6 k-points): 30 s on 16 vCPUs (AMD EPYC)."]}}